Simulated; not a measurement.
{"series": "X–H + H in a bond of the channel → bare X + H₂, in a cell of charge +1 (X is the site's own atom), at the dangling bond that H116 leaves in a stack of HfO₂/SiO₂ on Si(001), and in stacks of the same bonding, by the channel's share of Ge", "what_changes": "the channel's share of Ge", "about": "These values are gathered from the members' own records, and the series may have further members that aren't given here. A pair of members is compared in the methods that have both. The methods disagree on it if two put it in opposite orders, each by more than any stated margin, and it's otherwise too close to tell if one is within that margin. Signs are counted likewise. A percentage is null where the mean size is within the margin. Agreement between methods doesn't show that they're right.", "quantities": [{"quantity": "the barrier from the start, in eV", "methods_and_checks": [{"for": ["25%: a dangling bond on Si, backed by two Ge and one Si, with Si₀.₇₅Ge₀.₂₅"], "about": "Plane-wave PAW DFT, with waves that fade out about a cutoff of 510 eV and end at 561, the one k-point (¼, ¼, ¼) and 0.01 eV of Gaussian smearing. A learned potential proposed each route, and r²SCAN and HSE06 each relaxed its ends and its elastic band, unless a member's note says otherwise. The other hybrids are single points on HSE06's path, and the other functionals on r²SCAN's. Each member has its own lowest route, so the partner atoms can differ, as well as what the series changes. A route has a start and an end. Each is this route's own local minimum, with the reactants or the products side by side, and their lowest form can lie well under it. A site alone was relaxed once from the clean stack's structure, with no search for lower forms. Against 10 measured activation energies of H₂'s reaction with dangling bonds and of the H's loss, with zero-point terms, HSE06 was 0.35 eV off on average (16% of their size). That missed our marks, but beat predicting no change between like cases. The others' mean misses were: HISS 0.36 eV (17%), r²SCAN 0.39 eV (18%). At the Si and Ge of a channel, its barriers counted from H₂ in the gas were on average 0.33 eV too low (21%), and its energies to free an H atom 0.48 eV too high (18%). Some of the measured barriers count from H₂ dissolved in the oxide, which could move that first error by 0.1 eV (6%) either way. Those are all in Si, SiGe, SiC or SiO₂, and no other material's, passivant's or step's energy was checked. For HfO₂/SiO₂ on Si₀.₇₅Ge₀.₂₅(001), the HSE06 barrier for holes from amorphous HfO₂ into amorphous SiO₂, as a mean over its interfaces, is 0.54 eV (53%) under the median of 2 laboratories' measurements. "}, {"for": ["50%: a dangling bond on Si, backed by two Si and one Ge, with Si₀.₅Ge₀.₅"], "about": "Plane-wave PAW DFT, with waves that fade out about a cutoff of 510 eV and end at 561, the one k-point (¼, ¼, ¼) and 0.01 eV of Gaussian smearing. A learned potential proposed each route, and r²SCAN and HSE06 each relaxed its ends and its elastic band, unless a member's note says otherwise. The other hybrids are single points on HSE06's path, and the other functionals on r²SCAN's. Each member has its own lowest route, so the partner atoms can differ, as well as what the series changes. A route has a start and an end. Each is this route's own local minimum, with the reactants or the products side by side, and their lowest form can lie well under it. A site alone was relaxed once from the clean stack's structure, with no search for lower forms. Against 10 measured activation energies of H₂'s reaction with dangling bonds and of the H's loss, with zero-point terms, HSE06 was 0.35 eV off on average (16% of their size). That missed our marks, but beat predicting no change between like cases. The others' mean misses were: HISS 0.36 eV (17%), r²SCAN 0.39 eV (18%). At the Si and Ge of a channel, its barriers counted from H₂ in the gas were on average 0.33 eV too low (21%), and its energies to free an H atom 0.48 eV too high (18%). Some of the measured barriers count from H₂ dissolved in the oxide, which could move that first error by 0.1 eV (6%) either way. Those are all in Si, SiGe, SiC or SiO₂, and no other material's, passivant's or step's energy was checked. For HfO₂/SiO₂ on Si₀.₅Ge₀.₅(001), the HSE06 barrier for holes from amorphous HfO₂ into amorphous SiO₂, as a mean over its interfaces, is 0.54 eV (53%) under the median of 2 laboratories' measurements. For HfO₂/SiO₂ on Si₀.₅Ge₀.₅(001), the HSE06 barrier for electrons from Si₀.₅Ge₀.₅ into amorphous SiO₂, as a mean over its interfaces, is 0.75 eV (24%) under one laboratory's measurement. "}], "members": [{"member": "25%: a dangling bond on Si, backed by two Ge and one Si, with Si₀.₇₅Ge₀.₂₅", "note": "In HSE06 the program warned that an end may lie above its minimum, which would make the barrier from it too low. In HSE06 the path dips at least 0.07 eV under its end on that side of the top, so the barrier from that dip is higher.", "HSE06": 0.77, "HISS": 0.88, "r²SCAN": 0.77}, {"member": "50%: a dangling bond on Si, backed by two Si and one Ge, with Si₀.₅Ge₀.₅", "HSE06": 0.73, "HISS": 0.86, "r²SCAN": 0.72}], "agreement": {"margin": 0.05, "all methods": {"on_each_member's_sign": {"agree": 2, "disagree": 0}, "on_each_pair's_order": {"agree": 0, "disagree": 0, "too_close_to_tell": 1}}, "HISS against HSE06": {"on_each_member's_sign": {"agree": 2, "disagree": 0}, "on_each_pair's_order": {"agree": 0, "disagree": 0, "too_close_to_tell": 1}, "mean_difference": 0.12, "mean_absolute_difference_as_percent_of_the_mean_size": 16.0, "mean_absolute_difference_in_changes_between_members_as_percent_of_their_mean_size": null}, "r²SCAN against HSE06": {"on_each_member's_sign": {"agree": 2, "disagree": 0}, "on_each_pair's_order": {"agree": 0, "disagree": 0, "too_close_to_tell": 1}, "mean_difference": -0.005, "mean_absolute_difference_as_percent_of_the_mean_size": 0.7, "mean_absolute_difference_in_changes_between_members_as_percent_of_their_mean_size": null}}}, {"quantity": "the reverse barrier, in eV", "methods_and_checks": [{"for": ["25%: a dangling bond on Si, backed by two Ge and one Si, with Si₀.₇₅Ge₀.₂₅"], "about": "Plane-wave PAW DFT, with waves that fade out about a cutoff of 510 eV and end at 561, the one k-point (¼, ¼, ¼) and 0.01 eV of Gaussian smearing. A learned potential proposed each route, and r²SCAN and HSE06 each relaxed its ends and its elastic band, unless a member's note says otherwise. The other hybrids are single points on HSE06's path, and the other functionals on r²SCAN's. Each member has its own lowest route, so the partner atoms can differ, as well as what the series changes. A route has a start and an end. Each is this route's own local minimum, with the reactants or the products side by side, and their lowest form can lie well under it. A site alone was relaxed once from the clean stack's structure, with no search for lower forms. Against 10 measured activation energies of H₂'s reaction with dangling bonds and of the H's loss, with zero-point terms, HSE06 was 0.35 eV off on average (16% of their size). That missed our marks, but beat predicting no change between like cases. The others' mean misses were: HISS 0.36 eV (17%), r²SCAN 0.39 eV (18%). At the Si and Ge of a channel, its barriers counted from H₂ in the gas were on average 0.33 eV too low (21%), and its energies to free an H atom 0.48 eV too high (18%). Some of the measured barriers count from H₂ dissolved in the oxide, which could move that first error by 0.1 eV (6%) either way. Those are all in Si, SiGe, SiC or SiO₂, and no other material's, passivant's or step's energy was checked. For HfO₂/SiO₂ on Si₀.₇₅Ge₀.₂₅(001), the HSE06 barrier for holes from amorphous HfO₂ into amorphous SiO₂, as a mean over its interfaces, is 0.54 eV (53%) under the median of 2 laboratories' measurements. "}, {"for": ["50%: a dangling bond on Si, backed by two Si and one Ge, with Si₀.₅Ge₀.₅"], "about": "Plane-wave PAW DFT, with waves that fade out about a cutoff of 510 eV and end at 561, the one k-point (¼, ¼, ¼) and 0.01 eV of Gaussian smearing. A learned potential proposed each route, and r²SCAN and HSE06 each relaxed its ends and its elastic band, unless a member's note says otherwise. The other hybrids are single points on HSE06's path, and the other functionals on r²SCAN's. Each member has its own lowest route, so the partner atoms can differ, as well as what the series changes. A route has a start and an end. Each is this route's own local minimum, with the reactants or the products side by side, and their lowest form can lie well under it. A site alone was relaxed once from the clean stack's structure, with no search for lower forms. Against 10 measured activation energies of H₂'s reaction with dangling bonds and of the H's loss, with zero-point terms, HSE06 was 0.35 eV off on average (16% of their size). That missed our marks, but beat predicting no change between like cases. The others' mean misses were: HISS 0.36 eV (17%), r²SCAN 0.39 eV (18%). At the Si and Ge of a channel, its barriers counted from H₂ in the gas were on average 0.33 eV too low (21%), and its energies to free an H atom 0.48 eV too high (18%). Some of the measured barriers count from H₂ dissolved in the oxide, which could move that first error by 0.1 eV (6%) either way. Those are all in Si, SiGe, SiC or SiO₂, and no other material's, passivant's or step's energy was checked. For HfO₂/SiO₂ on Si₀.₅Ge₀.₅(001), the HSE06 barrier for holes from amorphous HfO₂ into amorphous SiO₂, as a mean over its interfaces, is 0.54 eV (53%) under the median of 2 laboratories' measurements. For HfO₂/SiO₂ on Si₀.₅Ge₀.₅(001), the HSE06 barrier for electrons from Si₀.₅Ge₀.₅ into amorphous SiO₂, as a mean over its interfaces, is 0.75 eV (24%) under one laboratory's measurement. "}], "members": [{"member": "25%: a dangling bond on Si, backed by two Ge and one Si, with Si₀.₇₅Ge₀.₂₅", "note": "In HSE06 the program warned that an end may lie above its minimum, which would make the barrier from it too low. In HSE06 the path dips at least 0.07 eV under its end on that side of the top, so the barrier from that dip is higher.", "HSE06": 0.2, "HISS": 0.23, "r²SCAN": 0.38}, {"member": "50%: a dangling bond on Si, backed by two Si and one Ge, with Si₀.₅Ge₀.₅", "HSE06": 0.34, "HISS": 0.34, "r²SCAN": 0.52}], "agreement": {"margin": 0.05, "all methods": {"on_each_member's_sign": {"agree": 2, "disagree": 0}, "on_each_pair's_order": {"agree": 1, "disagree": 0}}, "HISS against HSE06": {"on_each_member's_sign": {"agree": 2, "disagree": 0}, "on_each_pair's_order": {"agree": 1, "disagree": 0}, "mean_difference": 0.015, "mean_absolute_difference_as_percent_of_the_mean_size": 5.6, "mean_absolute_difference_in_changes_between_members_as_percent_of_their_mean_size": 21.4}, "r²SCAN against HSE06": {"on_each_member's_sign": {"agree": 2, "disagree": 0}, "on_each_pair's_order": {"agree": 1, "disagree": 0}, "mean_difference": 0.18, "mean_absolute_difference_as_percent_of_the_mean_size": 66.7, "mean_absolute_difference_in_changes_between_members_as_percent_of_their_mean_size": 0.0}}}, {"quantity": "the reaction energy, in eV", "methods_and_checks": [{"for": ["25%: a dangling bond on Si, backed by two Ge and one Si, with Si₀.₇₅Ge₀.₂₅"], "about": "Plane-wave PAW DFT, with waves that fade out about a cutoff of 510 eV and end at 561, the one k-point (¼, ¼, ¼) and 0.01 eV of Gaussian smearing. A learned potential proposed each route, and r²SCAN and HSE06 each relaxed its ends and its elastic band, unless a member's note says otherwise. The other hybrids are single points on HSE06's path, and the other functionals on r²SCAN's. Each member has its own lowest route, so the partner atoms can differ, as well as what the series changes. A route has a start and an end. Each is this route's own local minimum, with the reactants or the products side by side, and their lowest form can lie well under it. A site alone was relaxed once from the clean stack's structure, with no search for lower forms. Against 10 measured activation energies of H₂'s reaction with dangling bonds and of the H's loss, with zero-point terms, HSE06 was 0.35 eV off on average (16% of their size). That missed our marks, but beat predicting no change between like cases. The others' mean misses were: HISS 0.36 eV (17%), r²SCAN 0.39 eV (18%). At the Si and Ge of a channel, its barriers counted from H₂ in the gas were on average 0.33 eV too low (21%), and its energies to free an H atom 0.48 eV too high (18%). Some of the measured barriers count from H₂ dissolved in the oxide, which could move that first error by 0.1 eV (6%) either way. Those are all in Si, SiGe, SiC or SiO₂, and no other material's, passivant's or step's energy was checked. For HfO₂/SiO₂ on Si₀.₇₅Ge₀.₂₅(001), the HSE06 barrier for holes from amorphous HfO₂ into amorphous SiO₂, as a mean over its interfaces, is 0.54 eV (53%) under the median of 2 laboratories' measurements. "}, {"for": ["50%: a dangling bond on Si, backed by two Si and one Ge, with Si₀.₅Ge₀.₅"], "about": "Plane-wave PAW DFT, with waves that fade out about a cutoff of 510 eV and end at 561, the one k-point (¼, ¼, ¼) and 0.01 eV of Gaussian smearing. A learned potential proposed each route, and r²SCAN and HSE06 each relaxed its ends and its elastic band, unless a member's note says otherwise. The other hybrids are single points on HSE06's path, and the other functionals on r²SCAN's. Each member has its own lowest route, so the partner atoms can differ, as well as what the series changes. A route has a start and an end. Each is this route's own local minimum, with the reactants or the products side by side, and their lowest form can lie well under it. A site alone was relaxed once from the clean stack's structure, with no search for lower forms. Against 10 measured activation energies of H₂'s reaction with dangling bonds and of the H's loss, with zero-point terms, HSE06 was 0.35 eV off on average (16% of their size). That missed our marks, but beat predicting no change between like cases. The others' mean misses were: HISS 0.36 eV (17%), r²SCAN 0.39 eV (18%). At the Si and Ge of a channel, its barriers counted from H₂ in the gas were on average 0.33 eV too low (21%), and its energies to free an H atom 0.48 eV too high (18%). Some of the measured barriers count from H₂ dissolved in the oxide, which could move that first error by 0.1 eV (6%) either way. Those are all in Si, SiGe, SiC or SiO₂, and no other material's, passivant's or step's energy was checked. For HfO₂/SiO₂ on Si₀.₅Ge₀.₅(001), the HSE06 barrier for holes from amorphous HfO₂ into amorphous SiO₂, as a mean over its interfaces, is 0.54 eV (53%) under the median of 2 laboratories' measurements. For HfO₂/SiO₂ on Si₀.₅Ge₀.₅(001), the HSE06 barrier for electrons from Si₀.₅Ge₀.₅ into amorphous SiO₂, as a mean over its interfaces, is 0.75 eV (24%) under one laboratory's measurement. "}], "members": [{"member": "25%: a dangling bond on Si, backed by two Ge and one Si, with Si₀.₇₅Ge₀.₂₅", "note": "In HSE06 the program warned that an end may lie above its minimum, which would make the barrier from it too low. In HSE06 the path dips at least 0.07 eV under its end on that side of the top, so the barrier from that dip is higher.", "HSE06": 0.57, "HISS": 0.65, "r²SCAN": 0.38}, {"member": "50%: a dangling bond on Si, backed by two Si and one Ge, with Si₀.₅Ge₀.₅", "HSE06": 0.39, "HISS": 0.51, "r²SCAN": 0.21}], "agreement": {"margin": 0.05, "all methods": {"on_each_member's_sign": {"agree": 2, "disagree": 0}, "on_each_pair's_order": {"agree": 1, "disagree": 0}}, "HISS against HSE06": {"on_each_member's_sign": {"agree": 2, "disagree": 0}, "on_each_pair's_order": {"agree": 1, "disagree": 0}, "mean_difference": 0.1, "mean_absolute_difference_as_percent_of_the_mean_size": 20.8, "mean_absolute_difference_in_changes_between_members_as_percent_of_their_mean_size": 22.2}, "r²SCAN against HSE06": {"on_each_member's_sign": {"agree": 2, "disagree": 0}, "on_each_pair's_order": {"agree": 1, "disagree": 0}, "mean_difference": -0.185, "mean_absolute_difference_as_percent_of_the_mean_size": 38.5, "mean_absolute_difference_in_changes_between_members_as_percent_of_their_mean_size": 5.6}}}]}